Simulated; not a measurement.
{"material": "amorphous SiO₂/largely crystalline HfO₂ with an oxide layer of 75% Gd and 25% Li", "family": "dipole layers between amorphous silica and largely crystalline hafnia", "design": {"dopant": "Gd", "codopant": "Li", "share": 25}, "added_cations_1e14_per_cm2": {"Gd": 5.44, "Li": 1.81}, "method": "Learned potentials made this structure. NEP89 quenched the two films, and PET-MAD relaxed them, and then, with every mass set to 25 u, melted the middle of the stack at 5000 K, held it at 3200 K for 4.5 ps, cooled it to 1400 K in 9 ps and then to 100 K, and relaxed it. r²SCAN in VASP at 420 eV (PAW, Γ point, dipole correction) then relaxed it for up to 12 steps, towards 0.12 eV/Å. Atoms tagged 0 stayed where the potentials put them, and those tagged 2 moved as one body. A threshold shift is the vacuum step of a blank, which is the same stack with a layer of HfO₂, less this stack's. The learned potential is poor for open 4f shells, so it melted Y in place of Gd, and only the DFT relaxation tells the two apart. There Gd is trivalent, with its 4f electrons held in the core, so their levels are left out of the gap. Our DFT code has no PAW file of Eu, Gd or Yb with 4f in the core, so VASP calculated these cells. The undoped ones are our DFT code's.", "check_against_measurements": "This method missed its check: for six elements, differences between mean shifts were 0.32 V off, where 0.25 was allowed and predicting no change gives 0.44. That supports a large change's direction, and not its size. The other quantities are unchecked. Measured with Gd alone, in other stacks: about −0.35 V from a cap of unknown dose, though +0.11 V without the gate's silicon overlayer (Caraveo-Frescas et al., Applied Physics Letters, 2012). No measured shift was compared for Li.", "limits": "There is no silicon channel, gate metal or fixed charge, and the layer was put at the interface by hand. The potentials have no explicit long-range electrostatics. PET-MAD's energies favour large dipoles more than r²SCAN's do, so it probably exaggerates differences between layers. The slab's free faces can set its gap. The melt's height is fixed by an assumed volume for each oxide, which the added thickness mostly repeats.", "note": "This is one small glass. Its step scatters from glass to glass by 0.6 to 1.2 V, depending on the layer, so only the mean of many is a prediction. A state's shares are of its weight inside VASP's PAW spheres, and another division would give other shares.", "zero_of_the_shifts": "The blank only adds HfO₂ to HfO₂, which should shift nothing, yet its vacuum step lies 0.26 ± 0.05 V from that of the stack with no layer, for an unknown cause. So the zero of these shifts is unsure by about that much, and those from the blank were mostly more negative than the measured ones.", "threshold_shift_of_all_cells_V": {"mean": -0.629, "standard_error": 0.085, "cells": 126, "mean_from_the_stack_with_no_layer": -0.366}, "r2SCAN": {"vacuum_step_hafnia_less_silica_eV": -1.984, "slab_gap_eV": 4.092, "highest_filled_state_shares": {"O": 0.96, "Si": 0.0, "Hf": 0.0, "Gd": 0.03, "Li": 0.0}, "lowest_empty_state_shares": {"O": 0.14, "Si": 0.0, "Hf": 0.85, "Gd": 0.0, "Li": 0.0}, "threshold_shift_V": 0.556, "largest_force_left_eV_per_angstrom": 0.107, "dopants": {"Gd": {"effective_coordination_number": 5.06, "oxygen_bond_angstrom": 2.264, "share_of_its_oxygens_on_Si": 0.54, "share_of_its_oxygens_on_Hf": 0.58}, "Li": {"effective_coordination_number": 3.85, "oxygen_bond_angstrom": 1.996, "share_of_its_oxygens_on_Si": 0.38, "share_of_its_oxygens_on_Hf": 0.62}}, "Si_O_Si_bridges": 41, "oxygens_on_one_Si": 14, "O_O_bonds": 0}, "structure_from_the_learned_potentials": {"cell_angstrom": [10.5, 10.5, 29.0], "elements": "O Si Si Si O O O Si O O O Si Si O Si O Si Si Si O Si O O Si O O O Si Si O O O O O Si O O Si O O Si O O O O Si O O Si O O O O Si O Si O O O Si Si O O Si O O O O O O O O O O O O O O O Hf O O O Hf O O O Hf O O Hf O Hf O O O O Hf O O O Hf O O Hf O O Hf Hf Hf O O O Hf O Hf O O O O O Hf Hf Hf Hf O O O Hf Hf O O Hf O O O Hf Hf Hf O Hf O O O Gd O Li Gd Gd O O O O O O O O O Gd Li Gd Gd", "tags": "001111000001101110010001101001100011101001111100110101001111100011011110122121111112121212212111211222211221211221212212121221111222122211212221111111111111111111", "positions_angstrom": [[3.377, 3.662, 5.974], [4.443, 4.417, 6.958], [7.005, 6.363, 9.134], [3.934, 2.271, 11.483], [7.52, 7.258, 14.89], [9.944, 6.768, 11.883], [4.053, 10.207, 8.423], [3.452, 9.07, 7.42], [10.32, 10.194, 5.788], [0.429, 7.787, 7.071], [9.6, 4.135, 7.286], [3.605, 8.765, 12.257], [4.809, 10.16, 9.936], [0.727, 4.237, 5.33], [7.529, 2.739, 16.022], [4.18, 0.844, 10.805], [9.465, 7.67, 10.677], [1.226, 7.245, 8.419], [0.24, 4.218, 8.404], [4.798, 5.797, 13.084], [5.361, 7.169, 6.902], [0.87, 9.965, 8.243], [9.397, 2.346, 5.297], [8.35, 8.645, 14.934], [0.704, 1.226, 10.18], [4.699, 8.564, 6.516], [7.807, 0.867, 12.061], [9.644, 3.925, 5.699], [10.428, 0.563, 8.918], [2.565, 9.801, 12.955], [8.931, 0.281, 9.522], [4.219, 6.012, 6.835], [7.773, 5.666, 7.93], [6.551, 6.678, 5.91], [0.941, 2.692, 10.839], [5.091, 3.211, 10.852], [0.023, 3.692, 9.91], [0.819, 9.331, 6.742], [3.999, 2.33, 13.074], [2.749, 7.837, 8.258], [1.814, 3.294, 6.177], [0.086, 5.06, 14.158], [9.519, 1.303, 14.165], [2.79, 7.318, 12.139], [8.312, 4.15, 15.818], [3.513, 5.814, 12.178], [6.019, 4.172, 6.565], [0.948, 5.666, 8.516], [7.954, 10.352, 10.752], [6.452, 10.174, 10.055], [9.992, 1.498, 7.664], [8.769, 9.04, 11.286], [1.41, 1.772, 5.766], [4.754, 4.462, 9.914], [2.364, 9.515, 6.292], [7.235, 5.285, 6.42], [2.26, 5.019, 12.907], [2.542, 2.87, 10.862], [0.282, 7.841, 9.677], [8.035, 0.916, 13.705], [1.131, 3.987, 13.553], [4.112, 3.984, 8.483], [5.928, 7.349, 8.43], [10.37, 1.303, 6.083], [6.16, 5.245, 9.902], [0.515, 3.032, 12.379], [1.483, 3.366, 7.775], [8.152, 7.029, 9.981], [4.276, 8.871, 10.793], [8.56, 1.68, 16.716], [3.656, 5.424, 10.628], [8.346, 4.826, 5.304], [10.449, 9.331, 18.301], [3.391, 5.234, 21.886], [10.39, 10.483, 21.882], [0.165, 3.952, 17.78], [6.889, 7.761, 21.695], [6.737, 6.201, 17.946], [1.646, 3.818, 19.869], [3.454, 2.618, 19.566], [5.076, 6.537, 20.087], [8.475, 3.688, 19.246], [3.209, 3.836, 17.812], [10.391, 3.76, 23.271], [8.074, 9.053, 19.333], [8.639, 2.466, 23.643], [8.743, 6.568, 19.948], [1.64, 1.096, 22.165], [4.181, 0.788, 15.748], [5.139, 7.718, 23.651], [3.391, 3.758, 23.268], [8.674, 9.195, 16.464], [5.142, 1.096, 22.165], [1.592, 6.516, 19.998], [3.398, 6.392, 18.073], [4.625, 8.648, 13.521], [3.389, 2.507, 21.682], [8.692, 0.033, 18.063], [5.195, 1.32, 20.114], [1.644, 4.906, 23.702], [3.39, 10.48, 21.879], [8.64, 6.352, 22.182], [1.639, 2.466, 23.636], [6.366, 3.068, 17.178], [1.706, 5.15, 18.396], [8.64, 10.163, 23.699], [10.391, 5.236, 21.89], [4.831, 10.238, 17.48], [10.389, 9.016, 23.278], [1.696, 0.003, 18.55], [3.057, 9.124, 17.883], [5.14, 2.465, 23.637], [10.383, 2.511, 21.684], [6.848, 7.468, 19.541], [5.141, 4.905, 23.701], [10.464, 7.81, 19.625], [10.381, 7.763, 21.696], [8.638, 7.72, 23.657], [1.727, 9.024, 19.98], [6.889, 2.509, 21.683], [4.859, 4.993, 15.854], [8.64, 1.099, 22.168], [6.789, 2.426, 19.29], [5.142, 6.348, 22.179], [6.892, 3.758, 23.27], [8.612, 1.248, 19.907], [5.291, 8.904, 19.166], [0.066, 1.283, 18.072], [3.248, 9.622, 14.901], [3.39, 9.014, 23.274], [6.892, 5.234, 21.887], [1.641, 10.161, 23.696], [10.335, 2.717, 19.503], [5.139, 10.161, 23.697], [1.638, 7.72, 23.649], [8.642, 4.907, 23.703], [3.459, 7.875, 19.511], [4.968, 5.068, 17.824], [6.89, 9.014, 23.277], [1.636, 1.347, 20.078], [1.64, 6.349, 22.179], [6.891, 10.481, 21.882], [3.388, 7.759, 21.694], [9.876, 8.235, 14.477], [4.081, 2.898, 15.075], [4.874, 8.811, 16.081], [8.735, 5.324, 14.359], [0.5, 8.443, 16.323], [0.863, 7.01, 13.359], [1.444, 10.456, 16.104], [7.642, 9.891, 14.174], [3.415, 1.128, 18.222], [0.161, 6.664, 17.833], [6.654, 0.566, 18.145], [7.036, 2.031, 14.583], [1.792, 3.115, 14.779], [2.188, 7.899, 15.104], [5.233, 3.764, 19.423], [5.376, 6.973, 14.827], [6.493, 10.199, 19.937], [8.794, 5.22, 17.733], [0.218, 1.836, 15.824]]}, "structure_after_r2SCAN": {"cell_angstrom": [10.5, 10.5, 29.0], "elements": "O Si Si Si O O O Si O O O Si Si O Si O Si Si Si O Si O O Si O O O Si Si O O O O O Si O O Si O O Si O O O O Si O O Si O O O O Si O Si O O O Si Si O O Si O O O O O O O O O O O O O O O Hf O O O Hf O O O Hf O O Hf O Hf O O O O Hf O O O Hf O O Hf O O Hf Hf Hf O O O Hf O Hf O O O O O Hf Hf Hf Hf O O O Hf Hf O O Hf O O O Hf Hf Hf O Hf O O O Gd O Li Gd Gd O O O O O O O O O Gd Li Gd Gd", "tags": "001111000001101110010001101001100011101001111100110101001111100011011110122121111112121212212111211222211221211221212212121221111222122211212221111111111111111111", "positions_angstrom": [[3.377, 3.662, 5.974], [4.443, 4.417, 6.958], [6.984, 6.351, 9.125], [3.942, 2.173, 11.453], [7.556, 6.881, 14.716], [9.817, 6.561, 11.736], [4.053, 10.207, 8.423], [3.452, 9.07, 7.42], [10.32, 10.194, 5.788], [0.429, 7.787, 7.071], [9.6, 4.135, 7.286], [3.64, 8.554, 12.202], [4.818, 10.07, 9.916], [0.727, 4.237, 5.33], [7.457, 2.302, 15.947], [4.205, 0.731, 10.822], [9.447, 7.623, 10.622], [1.226, 7.245, 8.419], [0.24, 4.218, 8.404], [4.784, 5.515, 13.043], [5.361, 7.169, 6.902], [0.87, 9.965, 8.243], [9.397, 2.346, 5.297], [8.321, 8.31, 14.752], [0.669, 1.188, 10.203], [4.699, 8.564, 6.516], [7.731, 0.728, 12.008], [9.644, 3.925, 5.699], [10.428, 0.563, 8.918], [2.578, 9.554, 12.932], [8.924, 0.224, 9.483], [4.219, 6.012, 6.835], [7.773, 5.666, 7.93], [6.551, 6.678, 5.91], [0.936, 2.648, 10.839], [5.111, 3.099, 10.808], [0.046, 3.672, 9.913], [0.819, 9.331, 6.742], [3.98, 2.209, 13.043], [2.749, 7.837, 8.258], [1.814, 3.294, 6.177], [0.06, 4.933, 14.159], [9.43, 0.978, 14.119], [2.82, 7.117, 12.05], [8.238, 3.7, 15.67], [3.491, 5.601, 12.161], [6.019, 4.172, 6.565], [0.948, 5.666, 8.516], [7.953, 10.252, 10.695], [6.458, 10.048, 10.005], [9.992, 1.498, 7.664], [8.839, 9.002, 11.279], [1.41, 1.772, 5.766], [4.784, 4.382, 9.908], [2.364, 9.515, 6.292], [7.235, 5.285, 6.42], [2.225, 4.837, 12.896], [2.541, 2.774, 10.859], [0.304, 7.83, 9.692], [7.952, 0.596, 13.629], [1.096, 3.827, 13.585], [4.112, 3.984, 8.483], [5.928, 7.349, 8.43], [10.37, 1.303, 6.083], [6.159, 5.227, 9.914], [0.474, 2.915, 12.383], [1.483, 3.366, 7.775], [8.103, 7.131, 9.893], [4.287, 8.758, 10.742], [8.478, 1.256, 16.675], [3.624, 5.257, 10.61], [8.346, 4.826, 5.304], [10.334, 8.775, 18.201], [3.287, 4.626, 21.727], [10.286, 9.875, 21.724], [0.09, 3.356, 17.648], [6.786, 7.154, 21.537], [6.64, 5.727, 17.808], [1.556, 3.242, 19.73], [3.356, 2.071, 19.441], [4.978, 5.936, 19.906], [8.407, 3.124, 19.179], [3.157, 3.305, 17.704], [10.287, 3.152, 23.113], [7.949, 8.51, 19.148], [8.535, 1.859, 23.484], [8.634, 6.021, 19.815], [1.536, 0.489, 22.006], [4.122, 0.385, 15.735], [5.035, 7.111, 23.492], [3.287, 3.151, 23.109], [8.594, 8.804, 16.305], [5.038, 0.488, 22.007], [1.481, 5.916, 19.873], [3.266, 5.857, 17.959], [4.636, 8.351, 13.474], [3.285, 1.9, 21.523], [8.609, -0.482, 17.923], [5.097, 0.725, 19.961], [1.54, 4.299, 23.543], [3.286, 9.873, 21.721], [8.536, 5.744, 22.024], [1.536, 1.858, 23.477], [6.316, 2.648, 17.124], [1.613, 4.577, 18.263], [8.537, 9.555, 23.54], [10.287, 4.628, 21.731], [4.744, 9.785, 17.452], [10.285, 8.408, 23.119], [1.585, -0.561, 18.428], [2.989, 8.599, 17.791], [5.036, 1.857, 23.479], [10.279, 1.904, 21.526], [6.75, 6.952, 19.41], [5.037, 4.298, 23.542], [10.379, 7.233, 19.482], [10.277, 7.155, 21.538], [8.534, 7.112, 23.499], [1.618, 8.425, 19.839], [6.785, 1.902, 21.524], [4.813, 4.593, 15.852], [8.536, 0.492, 22.009], [6.709, 1.887, 19.199], [5.038, 5.74, 22.02], [6.788, 3.151, 23.112], [8.512, 0.676, 19.802], [5.188, 8.355, 19.081], [-0.044, 0.714, 17.983], [3.232, 9.246, 14.851], [3.286, 8.407, 23.116], [6.788, 4.627, 21.729], [1.538, 9.554, 23.538], [10.245, 2.14, 19.386], [5.035, 9.554, 23.538], [1.534, 7.112, 23.491], [8.538, 4.3, 23.544], [3.358, 7.323, 19.371], [4.892, 4.585, 17.817], [6.786, 8.406, 23.118], [1.516, 0.767, 19.957], [1.536, 5.741, 22.021], [6.787, 9.874, 21.724], [3.284, 7.152, 21.535], [9.866, 8.017, 14.307], [4.015, 2.545, 15.108], [4.846, 8.431, 16.028], [8.641, 5.041, 14.249], [0.467, 7.918, 16.195], [0.832, 6.824, 13.144], [1.4, 9.986, 16.085], [7.584, 9.536, 13.996], [3.274, 0.601, 18.132], [0.084, 6.098, 17.717], [6.58, 0.073, 18.022], [6.912, 1.603, 14.544], [1.709, 2.9, 14.787], [2.21, 7.514, 14.983], [5.134, 3.189, 19.346], [5.381, 6.586, 14.828], [6.43, 9.651, 19.798], [8.693, 4.679, 17.638], [0.179, 1.446, 15.775]]}, "run_times": ["melt and quench of 2 cells with the learned potential PET-MAD, 64 runs (162 atoms): 2,185 to 7,418 s each on 4 vCPUs (AMD EPYC, Intel Xeon).", "r²SCAN relaxation in VASP, 126 runs (162 atoms): 1,263 to 5,955 s each on 16 vCPUs (AMD EPYC, Intel Xeon).", "HSE06 single point in VASP, 4 runs (162 atoms): 1,555 to 2,656 s each on 16 vCPUs (AMD EPYC)."]}